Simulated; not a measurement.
{"formula": "Rb2AgNbTe4", "space_group": "Fddd", "property": "Bader charges", "method": {"name": "r²SCAN+rVV10, with Bader's analysis of the density", "program": "our DFT code", "known_error": "In our tests on over 100 crystals, our DFT code's and VASP's mean charges of an element differed by 0.01 e in the median, and by about 0.3 e at most, in perchlorates, where our DFT code's match a calculation with all the electrons."}, "notes": ["A Bader charge is not an oxidation state: in a salt it's usually smaller, and in an alloy it also counts how the atoms share the space.", "Our own script averages the atoms' charges, and gives any maximum of the density on a bond between two like atoms of a non-metal or metalloid to those atoms.", "The values leave out spin–orbit coupling.", "The remaining notes are on the crystal's structure and ground state.", "r²SCAN+rVV10 puts Cu's and Ag's filled d levels too high, so such a compound's gap is typically 0.6 to 1.1 eV too narrow, and can close."], "values": {"mean_charges_e": {"Rb": 0.81, "Ag": 0.04, "Nb": 1.31, "Te": -0.74}, "mean_basin_volumes_Å3": {"Rb": 30.4, "Ag": 24.2, "Nb": 17.8, "Te": 49.0}}, "structure": {"origin_choice": 2, "cell": {"a": 6.369, "b": 14.535, "c": 25.819}, "sites": [["Rb", "16g", 0.125, 0.125, 0.4427], ["Ag", "8a", 0.125, 0.125, 0.125], ["Nb", "8b", 0.125, 0.125, 0.625], ["Te", "32h", 0.1047, 0.2687, 0.9349]], "relaxed_in": "r²SCAN+rVV10", "starting_structure": "a calculated one, made by putting other elements into a structure from the Materials Project or the Crystallography Open Database and relaxing it with the learned potential PET-OMat"}, "ground_state": {"method": "r²SCAN+rVV10", "program": "our DFT code", "energy_above_hull_meV_per_atom": 0, "magnetic_order": "none"}, "run_times": {"this_property": ["Our DFT code, r²SCAN+rVV10 single point with Bader charges (16 atoms, 81 k-points): 43 s on 16 vCPUs (Intel Xeon)."]}}